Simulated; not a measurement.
{"formula": "ScTi2N2", "space_group": "Immm", "property": "phonon spectrum", "method": {"name": "harmonic phonons by finite displacements in r²SCAN", "program": "The DFT code for the forces and phonopy 4.13 for the interpolation, with our own scripts for the force constants and sums", "known_error": "In our tests on crystals that r²SCAN makes metals without moments, the entropy at 298 K was typically 2% from the measured one and at worst 13% too low (13 crystals), the highest optical frequency at Γ, without any longitudinal shift, typically 4% and at worst 14% (14), and the zone's boundary wasn't tested."}, "notes": ["The force constants are from frozen waves at 18 distinct wavevectors, on a superlattice that is at least 12 Å across.", "The electrons are smeared by 0.15 eV, which weakens any anomaly that comes from the Fermi surface.", "The sums over the modes are given whether or not the crystal survives to each temperature, and leave out anharmonicity, thermal expansion and the electrons' part.", "The k-points can move a metal's low modes far: in our tests a denser mesh raised one by half in one metal, and made a large imaginary one real in another.", "An instability that the Fermi surface causes between the calculated wavevectors could be missed, as could a weak one to a uniform strain.", "The Debye temperature is that of a Debye spectrum with the same mean frequency, and can lie far from the usual one, which rests on the sound waves.", "The dispersion's lines are in the reciprocal axes of the conventional cell, and run from Γ up to the wave that doubles the primitive cell. A point with * is interpolated, which is least sure for the lowest branches, and can make a real mode imaginary.", "Wavevectors q are in the reciprocal axes of the conventional cell."], "values": {"has_imaginary_modes": false, "highest_frequency_cm-1": 600, "optical_frequencies_at_gamma_cm-1": [239, 260, 267, 304, 320, 361, 510, 550, 550, 554, 559, 565], "frequencies_at_zone_boundary_cm-1": {"q = (0, 1/2, 1/2)": [120, 199, 205, 223, 247, 255, 276, 326, 356, 491, 526, 539, 558, 589, 596], "q = (0, 0, 1)": [135, 144, 193, 211, 212, 265, 307, 315, 320, 481, 529, 538, 542, 559, 572], "q = (1/2, 1/2, 0)": [181, 240, 240, 246, 251, 295, 309, 364, 374, 512, 516, 526, 535, 589, 596], "q = (1/2, 0, 1/2)": [204, 209, 218, 254, 274, 287, 287, 295, 336, 500, 513, 537, 541, 548, 554]}, "dispersion_cm-1": {"(ζ, 0, 0)": {"ζ = 0": [0, 0, 0, 239, 260, 267, 304, 320, 361, 510, 550, 550, 554, 559, 565], "ζ = 1/4*": [134, 143, 204, 243, 271, 285, 287, 321, 342, 507, 517, 546, 549, 551, 567], "ζ = 1/2": [199, 209, 219, 268, 271, 274, 287, 305, 328, 504, 509, 538, 543, 549, 551], "ζ = 3/4*": [185, 193, 200, 203, 262, 285, 310, 311, 317, 491, 515, 529, 535, 557, 574], "ζ = 1": [135, 144, 193, 211, 212, 265, 307, 315, 320, 481, 529, 538, 542, 559, 572]}, "(0, ζ, 0)": {"ζ = 0": [0, 0, 0, 239, 260, 267, 304, 320, 361, 510, 550, 550, 554, 559, 565], "ζ = 1/4*": [103, 112, 155, 231, 256, 280, 292, 309, 367, 506, 540, 553, 560, 566, 583], "ζ = 1/2": [137, 192, 200, 229, 247, 255, 274, 327, 363, 500, 528, 543, 558, 592, 594], "ζ = 3/4*": [146, 180, 214, 220, 230, 249, 291, 329, 338, 490, 534, 537, 554, 565, 582], "ζ = 1": [135, 144, 193, 211, 212, 265, 307, 315, 320, 481, 529, 538, 542, 559, 572]}, "(0, 0, ζ)": {"ζ = 0": [0, 0, 0, 239, 260, 267, 304, 320, 361, 510, 550, 550, 554, 559, 565], "ζ = 1/4*": [44, 46, 68, 235, 255, 267, 304, 320, 351, 500, 547, 550, 555, 555, 566], "ζ = 1/2": [84, 89, 131, 222, 241, 267, 306, 320, 330, 484, 540, 545, 548, 557, 568], "ζ = 3/4*": [118, 126, 184, 205, 223, 269, 307, 318, 320, 479, 532, 539, 544, 559, 571], "ζ = 1": [135, 144, 193, 211, 212, 265, 307, 315, 320, 481, 529, 538, 542, 559, 572]}}, "density_of_states": {"bin_width_cm-1": 40, "percent_of_modes": [0, 0, 1, 4, 6, 12, 14, 13, 9, 1, 0, 0, 10, 19, 11, 0]}, "mean_frequency_cm-1": 370, "mean_frequency_by_element_cm-1": {"Sc": 255, "Ti": 280, "N": 517}, "debye_temperature_of_the_mean_frequency_K": 709, "widest_gap_cm-1": 101, "branch_groups": [{"branches": 9, "range_cm-1": [0, 378], "kinetic_energy_percent": {"Ti": 62, "Sc": 32}}, {"branches": 6, "range_cm-1": [479, 600], "kinetic_energy_percent": {"N": 91}}], "zero_point_energy_meV_per_atom": 68.7, "vibrational_free_energy_meV_per_atom": {"50 K": 69, "100 K": 68, "200 K": 62, "298 K": 49, "600 K": -27, "1000 K": -184}, "vibrational_entropy_J_per_K_mol_atoms": {"50 K": 0.3, "100 K": 2.5, "200 K": 9.5, "298 K": 16.2, "600 K": 31.2, "1000 K": 43.4}, "isochoric_heat_capacity_J_per_K_mol_atoms": {"50 K": 1.1, "100 K": 6.0, "200 K": 14.5, "298 K": 19.0, "600 K": 23.2, "1000 K": 24.3}, "isochoric_specific_heat_at_298_K_J_per_g_K": 0.562, "mean_on_site_force_constant_N_per_m": {"Sc": 190, "Ti": 245, "N": 227}, "rms_displacement_along_one_axis_at_298_K_Å": {"Sc": 0.062, "Ti": 0.056, "N": 0.061}, "rms_displacement_along_one_axis_at_0_K_Å": {"Sc": 0.041, "Ti": 0.038, "N": 0.05}, "rms_displacement_by_axis_at_298_K_Å": {"Sc": {"a": 0.055, "b": 0.075, "c": 0.054}, "Ti": {"a": 0.056, "b": 0.05, "c": 0.06}, "N": {"a": 0.06, "b": 0.058, "c": 0.065}}}, "structure": {"cell": {"a": 3.111, "b": 4.126, "c": 9.604}, "sites": [["Sc", "2a", 0, 0, 0], ["Ti", "4i", 0, 0, 0.3107], ["N", "4j", 0.5, 0, 0.1678]], "relaxed_in": "r²SCAN", "starting_structure": "a calculated one from the Alexandria database"}, "ground_state": {"method": "r²SCAN", "program": "dft", "energy_above_hull_meV_per_atom": 49, "magnetic_order": "none"}, "notes_on_the_results": {"notes": ["The zone's boundary is listed only where a wave doubles the cell. The softest mode there has 70% of its kinetic energy on Sc and 24% on Ti. Sc moves furthest."]}, "run_times": {"this_property": ["r²SCAN single point (5 atoms, 1,536 k-points): 26 s on 4 vCPUs (Intel Xeon).", "r²SCAN single point, 91 runs: from 15 s (5 atoms, 1,536 k-points) to 2.3 min (20 atoms, 384 k-points) on 16 vCPUs, summing to 1.9 h.", "phonopy, phonon spectrum and thermal properties from given force constants (5 atoms): 2 s on 4 vCPUs (AMD EPYC).", "phonopy, phonon density of states from given force constants (5 atoms): 2 s on 4 vCPUs (AMD EPYC).", "phonopy, phonon dispersion from given force constants (5 atoms): 1 s on 4 vCPUs (AMD EPYC).", "Together these used 30 vCPU-hours."]}}